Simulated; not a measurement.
{"material": "amorphous SiO₂/largely crystalline HfO₂ with an oxide layer of 75% Li and 25% Ba", "family": "dipole layers between amorphous silica and largely crystalline hafnia", "design": {"dopant": "Li", "codopant": "Ba", "share": 25}, "added_cations_1e14_per_cm2": {"Ba": 1.81, "Li": 5.44}, "method": "Learned potentials made this structure. NEP89 quenched the two films, and PET-MAD relaxed them, and then, with every mass set to 25 u, melted the middle of the stack at 5000 K, held it at 3200 K for 4.5 ps, cooled it to 1400 K in 9 ps and then to 100 K, and relaxed it. r²SCAN at 500 eV (PAW, Γ point, dipole correction) then relaxed it for up to 12 steps, towards 0.12 eV/Å. Atoms tagged 0 stayed where the potentials put them, and those tagged 2 moved as one body. The undoped stacks' and crystalline oxides' values were calculated beforehand in the DFT code, with the same PAW files. A threshold shift is the vacuum step of a blank, which is the same stack with a layer of HfO₂, less this stack's.", "check_against_measurements": "This method missed its check: for six elements, differences between mean shifts were 0.32 V off, where 0.25 was allowed and predicting no change gives 0.44. That supports a large change's direction, and not its size. The other quantities are unchecked. No measured shift was compared for Ba. No measured shift was compared for Li.", "limits": "There is no silicon channel, gate metal or fixed charge, and the layer was put at the interface by hand. The potentials have no explicit long-range electrostatics. PET-MAD's energies favour large dipoles more than r²SCAN's do, so it probably exaggerates differences between layers. The slab's free faces can set its gap. The melt's height is fixed by an assumed volume for each oxide, which the added thickness mostly repeats.", "note": "This is one small glass. Its step scatters from glass to glass by 0.6 to 1.2 V, depending on the layer, so only the mean of many is a prediction. A state's shares are as the DFT code divides it among the atoms, and another division would give other shares.", "zero_of_the_shifts": "The blank only adds HfO₂ to HfO₂, which should shift nothing, yet its vacuum step lies 0.26 ± 0.05 V from that of the stack with no layer, for an unknown cause. So the zero of these shifts is unsure by about that much, and those from the blank were mostly more negative than the measured ones.", "threshold_shift_of_all_cells_V": {"mean": -1.077, "standard_error": 0.077, "cells": 126, "mean_from_the_stack_with_no_layer": -0.805}, "r2SCAN": {"vacuum_step_hafnia_less_silica_eV": 0.441, "slab_gap_eV": 3.906, "highest_filled_state_shares": {"O": 0.95, "Si": 0.0, "Hf": 0.05, "Li": 0.0, "Ba": 0.0}, "lowest_empty_state_shares": {"O": 0.66, "Si": 0.25, "Hf": 0.03, "Li": 0.03, "Ba": 0.02}, "threshold_shift_V": -1.325, "largest_force_left_eV_per_angstrom": 0.069, "dopants": {"Ba": {"effective_coordination_number": 5.22, "oxygen_bond_angstrom": 2.7, "share_of_its_oxygens_on_Si": 0.55, "share_of_its_oxygens_on_Hf": 0.64}, "Li": {"effective_coordination_number": 3.32, "oxygen_bond_angstrom": 1.971, "share_of_its_oxygens_on_Si": 0.5, "share_of_its_oxygens_on_Hf": 0.59}}, "Si_O_Si_bridges": 45, "oxygens_on_one_Si": 7, "O_O_bonds": 0}, "structure_from_the_learned_potentials": {"cell_angstrom": [10.5, 10.5, 28.0], "elements": "O Si O O O O Si O O O Si O O Si O O Si Si Si O O Si O O O Si Si O Si O O O Si O O Si Si O O Si O Si O Si O O O O Si Si O O Si O O Si O O Si O O O O O O O Si O O O Si O O O Hf O O O O O Hf O O Hf O O Hf O O O Hf O O O Hf O O O Hf O Hf O O O O O O O O O O O Hf O O Hf Hf Hf O O Hf O O Hf Hf Hf Hf Hf Hf Hf O O O Hf Hf Hf O O O O O O Hf O Li Li Li O Ba O Ba O Li Li Li O O", "tags": "0100100010110011011101001011001101001001100010000001001000010111011011111122122211121122122121122121112221121222221121222221212221111111211112121111111111111", "positions_angstrom": [[7.891, 5.193, 6.45], [9.175, 1.931, 10.78], [6.822, 0.282, 8.18], [1.609, 0.13, 8.13], [2.234, 0.957, 10.172], [0.536, 1.276, 6.008], [8.693, 3.921, 7.114], [8.406, 7.182, 8.151], [3.891, 9.832, 11.858], [0.491, 7.145, 8.043], [9.562, 4.578, 10.115], [7.855, 1.625, 9.94], [2.058, 3.404, 5.5], [9.74, 7.282, 9.09], [9.366, 6.159, 10.215], [6.645, 9.26, 10.458], [4.563, 2.6, 8.388], [2.739, 9.896, 10.631], [1.454, 5.621, 11.376], [5.224, 6.78, 13.122], [5.439, 8.671, 7.883], [0.097, 8.55, 11.539], [3.94, 5.146, 5.361], [1.858, 6.798, 5.77], [3.229, 2.586, 12.503], [4.308, 0.776, 6.06], [4.718, 5.881, 11.892], [9.998, 8.595, 9.981], [6.03, 9.64, 9.033], [7.02, 7.79, 5.977], [1.025, 4.876, 12.93], [7.075, 9.36, 15.16], [7.302, 1.797, 8.446], [9.475, 8.946, 12.599], [4.41, 7.724, 5.615], [0.564, 7.515, 6.447], [2.274, 5.493, 13.82], [9.622, 7.086, 5.819], [4.414, 2.258, 5.311], [4.373, 2.831, 11.439], [9.401, 1.119, 12.101], [1.221, 1.483, 8.932], [6.127, 2.892, 8.486], [3.434, 6.524, 6.097], [5.212, 4.287, 11.753], [3.928, 3.719, 7.434], [5.436, 10.142, 5.702], [4.317, 1.161, 7.651], [8.194, 6.815, 6.571], [3.628, 3.622, 5.845], [8.135, 2.38, 7.162], [2.297, 5.951, 9.905], [0.884, 2.815, 6.429], [3.536, 6.479, 7.707], [10.318, 1.813, 9.615], [1.424, 10.497, 6.508], [8.848, 4.271, 8.675], [2.868, 0.084, 5.772], [5.616, 8.594, 6.266], [8.916, 3.533, 11.183], [0.703, 9.109, 6.19], [3.067, 5.639, 12.256], [5.486, 1.618, 11.567], [4.785, 10.472, 9.772], [10.112, 3.799, 6.341], [3.887, 2.987, 9.83], [3.419, 6.991, 9.345], [1.507, 2.741, 7.945], [4.675, 6.598, 10.381], [2.26, 7.015, 14.282], [5.484, 10.307, 11.356], [2.955, 8.54, 9.626], [0.9, 9.07, 16.166], [5.882, 8.463, 17.315], [10.187, 0.628, 21.16], [8.44, 10.011, 20.873], [8.753, 9.215, 17.635], [6.688, 9.689, 22.684], [8.438, 7.288, 20.681], [8.435, 2.038, 20.673], [0.009, 4.96, 17.695], [6.701, 0.68, 19.036], [6.782, 3.28, 18.728], [4.936, 8.542, 22.262], [1.047, 1.407, 16.665], [1.402, 9.541, 11.552], [1.436, 8.544, 22.265], [1.436, 4.765, 20.875], [6.793, 6.094, 15.776], [4.936, 10.012, 20.87], [8.436, 3.289, 22.259], [7.325, 1.666, 13.891], [8.437, 4.763, 20.873], [1.787, 3.802, 17.702], [8.201, 10.363, 13.492], [3.188, 1.996, 22.629], [3.191, 7.248, 22.638], [8.355, 1.294, 16.972], [6.687, 5.877, 21.164], [3.248, 1.306, 18.92], [2.491, 8.011, 16.119], [3.019, 8.43, 18.064], [4.934, 4.764, 20.874], [6.683, 7.249, 22.632], [6.686, 1.997, 22.627], [3.382, 5.852, 18.935], [9.599, 0.44, 14.853], [4.933, 7.289, 20.678], [6.286, 10.0, 12.737], [4.934, 2.038, 20.673], [10.183, 1.995, 22.632], [1.436, 10.013, 20.872], [3.186, 0.628, 21.158], [1.433, 7.291, 20.683], [10.175, 6.268, 19.015], [10.142, 10.447, 16.724], [8.438, 8.541, 22.264], [6.702, 4.913, 17.372], [3.185, 9.69, 22.685], [1.433, 2.04, 20.675], [4.935, 3.289, 22.259], [10.188, 9.688, 22.688], [10.184, 7.246, 22.641], [4.638, 7.422, 18.565], [10.186, 5.879, 21.167], [1.375, 2.003, 18.526], [1.435, 3.291, 22.261], [6.688, 0.626, 21.157], [3.185, 5.879, 21.166], [5.79, 7.728, 15.257], [1.484, 6.226, 16.844], [10.255, 3.382, 18.947], [8.656, 4.271, 17.121], [8.556, 2.376, 18.628], [7.021, 10.108, 17.203], [5.137, 2.014, 18.444], [6.686, 4.437, 22.687], [6.444, 6.142, 18.857], [4.054, 8.846, 15.031], [10.205, 0.804, 18.93], [5.449, 0.959, 16.821], [10.186, 4.436, 22.689], [3.209, 4.957, 16.958], [3.184, 4.437, 22.689], [8.341, 2.017, 15.311], [3.566, 8.253, 13.262], [2.327, 4.274, 9.043], [2.802, 4.474, 14.938], [0.987, 2.076, 13.615], [4.308, 6.625, 16.541], [4.842, 0.953, 14.376], [4.87, 3.79, 17.21], [1.556, 7.264, 18.825], [6.974, 2.717, 12.427], [8.849, 7.798, 18.908], [0.665, 4.403, 10.442], [0.792, 7.065, 11.685]]}, "structure_after_r2SCAN": {"cell_angstrom": [10.5, 10.5, 28.0], "elements": "O Si O O O O Si O O O Si O O Si O O Si Si Si O O Si O O O Si Si O Si O O O Si O O Si Si O O Si O Si O Si O O O O Si Si O O Si O O Si O O Si O O O O O O O Si O O O Si O O O Hf O O O O O Hf O O Hf O O Hf O O O Hf O O O Hf O O O Hf O Hf O O O O O O O O O O O Hf O O Hf Hf Hf O O Hf O O Hf Hf Hf Hf Hf Hf Hf O O O Hf Hf Hf O O O O O O Hf O Li Li Li O Ba O Ba O Li Li Li O O", "tags": "0100100010110011011101001011001101001001100010000001001000010111011011111122122211121122122121122121112221121222221121222221212221111111211112121111111111111", "positions_angstrom": [[7.891, 5.193, 6.45], [9.208, 1.944, 10.735], [6.822, 0.282, 8.18], [1.609, 0.13, 8.13], [2.248, 0.987, 10.16], [0.536, 1.276, 6.008], [8.693, 3.921, 7.114], [8.406, 7.182, 8.151], [3.931, 9.873, 11.841], [0.491, 7.145, 8.043], [9.588, 4.586, 10.102], [7.866, 1.643, 9.932], [2.058, 3.404, 5.5], [9.74, 7.282, 9.09], [9.366, 6.161, 10.216], [6.658, 9.268, 10.443], [4.563, 2.6, 8.388], [2.795, 9.918, 10.6], [1.524, 5.634, 11.316], [5.383, 6.792, 12.938], [5.439, 8.671, 7.883], [0.156, 8.554, 11.484], [3.94, 5.146, 5.361], [1.858, 6.798, 5.77], [3.373, 2.62, 12.478], [4.308, 0.776, 6.06], [4.854, 5.873, 11.747], [10.01, 8.612, 9.941], [6.03, 9.64, 9.033], [7.02, 7.79, 5.977], [1.18, 4.91, 12.866], [7.379, 9.381, 14.985], [7.302, 1.797, 8.446], [9.525, 8.908, 12.536], [4.41, 7.724, 5.615], [0.564, 7.515, 6.447], [2.496, 5.506, 13.681], [9.622, 7.086, 5.819], [4.414, 2.258, 5.311], [4.478, 2.851, 11.387], [9.542, 1.079, 11.982], [1.221, 1.483, 8.932], [6.127, 2.892, 8.486], [3.434, 6.524, 6.097], [5.368, 4.28, 11.626], [3.928, 3.719, 7.434], [5.436, 10.142, 5.702], [4.317, 1.161, 7.651], [8.194, 6.815, 6.571], [3.628, 3.622, 5.845], [8.135, 2.38, 7.162], [2.333, 5.953, 9.844], [0.884, 2.815, 6.429], [3.536, 6.479, 7.707], [10.301, 1.843, 9.532], [1.424, 10.497, 6.508], [8.848, 4.271, 8.675], [2.868, 0.084, 5.772], [5.616, 8.594, 6.266], [8.949, 3.536, 11.17], [0.703, 9.109, 6.19], [3.211, 5.602, 12.1], [5.57, 1.625, 11.476], [4.777, 10.469, 9.751], [10.112, 3.799, 6.341], [3.894, 3.001, 9.817], [3.454, 6.999, 9.312], [1.507, 2.741, 7.945], [4.761, 6.58, 10.242], [2.524, 7.043, 14.082], [5.523, 10.341, 11.341], [3.0, 8.545, 9.608], [1.256, 9.18, 15.858], [6.215, 8.5, 17.092], [10.565, 0.642, 20.878], [8.818, 10.026, 20.591], [9.1, 9.228, 17.38], [7.066, 9.704, 22.403], [8.816, 7.303, 20.399], [8.813, 2.053, 20.392], [0.365, 4.967, 17.42], [7.062, 0.717, 18.782], [7.147, 3.327, 18.472], [5.314, 8.557, 21.98], [1.354, 1.485, 16.352], [1.447, 9.556, 11.49], [1.814, 8.558, 21.984], [1.814, 4.78, 20.594], [7.098, 6.12, 15.5], [5.314, 10.027, 20.588], [8.814, 3.304, 21.978], [7.485, 1.732, 13.744], [8.815, 4.778, 20.591], [2.156, 3.826, 17.449], [8.32, 10.403, 13.381], [3.566, 2.011, 22.347], [3.569, 7.263, 22.356], [8.683, 1.321, 16.74], [7.065, 5.892, 20.882], [3.61, 1.34, 18.625], [2.795, 8.054, 15.911], [3.352, 8.461, 17.843], [5.312, 4.779, 20.592], [7.061, 7.264, 22.351], [7.064, 2.012, 22.345], [3.748, 5.867, 18.674], [9.809, 0.464, 14.645], [5.311, 7.304, 20.396], [6.346, 10.035, 12.702], [5.312, 2.053, 20.391], [10.561, 2.01, 22.35], [1.814, 10.028, 20.591], [3.564, 0.642, 20.876], [1.811, 7.306, 20.401], [10.53, 6.268, 18.733], [10.456, 10.492, 16.496], [8.816, 8.556, 21.982], [7.064, 4.931, 17.09], [3.563, 9.704, 22.404], [1.811, 2.055, 20.394], [5.313, 3.304, 21.977], [10.566, 9.703, 22.407], [10.562, 7.261, 22.36], [4.982, 7.457, 18.32], [10.564, 5.894, 20.885], [1.74, 2.033, 18.242], [1.813, 3.306, 21.98], [7.066, 0.641, 20.876], [3.563, 5.894, 20.884], [6.078, 7.76, 15.058], [1.832, 6.271, 16.623], [10.621, 3.408, 18.679], [9.014, 4.284, 16.828], [8.912, 2.42, 18.373], [7.362, 10.138, 16.995], [5.498, 2.071, 18.201], [7.064, 4.452, 22.405], [6.81, 6.168, 18.557], [4.345, 8.889, 14.836], [10.581, 0.824, 18.632], [5.805, 0.992, 16.605], [10.564, 4.451, 22.407], [3.569, 4.996, 16.746], [3.562, 4.452, 22.407], [8.585, 2.101, 15.11], [3.83, 8.254, 13.119], [2.376, 4.256, 9.033], [3.095, 4.499, 14.757], [1.145, 1.993, 13.513], [4.636, 6.677, 16.292], [4.946, 1.032, 14.316], [5.226, 3.819, 16.946], [1.902, 7.266, 18.562], [7.068, 2.865, 12.357], [9.191, 7.758, 18.606], [0.693, 4.418, 10.4], [0.853, 7.074, 11.598]]}, "run_times": ["melt and quench of 2 cells with the learned potential PET-MAD, 64 runs (157 atoms): 1,957 to 4,808 s each on 4 vCPUs (AMD EPYC, Intel Xeon).", "r²SCAN relaxation, 126 runs (157 atoms): 85 to 944 s each on 16 vCPUs (AMD EPYC, Intel Xeon).", "HSE06 single point, 4 runs (157 atoms): 383 to 562 s each on 16 vCPUs (AMD EPYC)."]}